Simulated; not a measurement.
{"formula": "KInSnCl6", "space_group": "P312", "property": "Bader charges", "method": {"name": "r²SCAN+rVV10, with Bader's analysis of the density", "program": "our DFT code", "known_error": "In our tests on over 100 crystals, our DFT code's and VASP's mean charges of an element differed by 0.01 e in the median, and by about 0.3 e at most, in perchlorates, where our DFT code's match a calculation with all the electrons."}, "notes": ["A Bader charge is not an oxidation state: in a salt it's usually smaller, and in an alloy it also counts how the atoms share the space.", "Our own script averages the atoms' charges, and gives any maximum of the density on a bond between two like atoms of a non-metal or metalloid to those atoms.", "The values leave out spin–orbit coupling.", "The remaining notes are on the crystal's structure and ground state.", "The gap of a halide in r²SCAN+rVV10 is typically 25 to 35% too narrow, by our tests."], "structure": {"cell": {"a": 7.033, "c": 6.395}, "sites": [["K", "1a", 0, 0, 0], ["In", "1d", "1/3", "2/3", 0.5], ["Sn", "1f", "2/3", "1/3", 0.5], ["Cl", "6l", 0.0331, 0.3814, 0.2698]], "relaxed_in": "r²SCAN+rVV10", "starting_structure": "a calculated one from the Alexandria database"}, "values": {"mean_charges_e": {"K": 0.88, "In": 1.76, "Sn": 1.35, "Cl": -0.67}, "mean_basin_volumes_Å3": {"K": 21.9, "In": 13.6, "Sn": 22.8, "Cl": 34.5}}, "ground_state": {"method": "r²SCAN+rVV10", "program": "our DFT code", "energy_above_hull_meV_per_atom": 38, "magnetic_order": "none"}, "notes_on_the_results": {"notes": ["The basins leave out 3% of the cell, where the density is under 0.001 electrons per bohr³."]}, "run_times": {"this_property": ["Our DFT code, r²SCAN+rVV10 single point with Bader charges (9 atoms, 150 k-points): 43 s on 4 vCPUs (Intel Xeon)."]}}